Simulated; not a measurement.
{"title": "Sn in place of Si, by its depth in Si(001)-2×1, strained by −1.5% in its plane", "sort": "surface segregation", "process": "epitaxy on Si from the vapour, or its doping, pretreatment or contamination", "equation": "Sn (deep) + Si (shallow) → Sn (shallow) + Si (deep)", "surface": "Si(001)-2×1, strained by −1.5% in its plane: rows of dimers, eight to a cell. It is clean.", "series": [{"series": "surface segregation, as the dopant changes (crystal: Si; face: (001)-2×1; cover: none; strain: strained by −1.5% in its plane)", "what_changes": "the dopant", "here": "Sn"}, {"series": "surface segregation, as the strain changes (dopant: Sn; crystal: Si; face: (001)-2×1; cover: none)", "what_changes": "the strain", "here": "strained by −1.5% in its plane"}, {"series": "surface segregation, as the cover changes (dopant: Sn; crystal: Si; face: (001)-2×1; strain: strained by −1.5% in its plane)", "what_changes": "the cover", "here": "none"}], "method": {"slab": "The slab has 14 atomic layers, and was built, before its strain, at the bulk's r²SCAN+rVV10 lattice constants. Its lowest two layers are held, as is the underside's ending of H. The top's reconstruction and cover were chosen, and weren't tested against others. The dopant was relaxed from the lattice's sites. No other form, such as an interstitial, was searched for. For this record DFT relaxed all but the 64 held atoms of the slab's 256 (SnSi₂₂₃H₃₂), in a periodic cell of 15.14 by 15.14 Å at 90° (2.29 nm²) that is 32.5 Å high.", "dft": "Plane-wave PAW DFT in our DFT code, with a cutoff of 510 eV (around which the plane waves fade out), the single k-point (0.25, 0.25), Gaussian smearing of 0.02 eV and a dipole correction. Structures were converged on r²SCAN+rVV10's own forces, to 0.03 eV/Å unless a doubt says otherwise, by our optimiser, in which a learned potential only chooses the next point. Each energy is then a single point with a search for lower electronic states, magnetic ones included. The values in HSE06-D3(BJ), rev-vdW-DF2 and RPBE are such single points on r²SCAN+rVV10's structures, and not those methods' own minima or saddles. RPBE has no dispersion term, so can put a state that dispersion binds, as it does a large adsorbed molecule, far too high.", "search": "Each slab was relaxed by DFT from the built lattice, with no search for rebuilt forms, so a lower form may exist."}, "known_errors": ["This sort of step missed our check against measurements. Against 6 measured segregation enthalpies on Si(001) and Ge(001), r²SCAN+rVV10 was off by 0.29 eV on average (53% of their mean size), and too low in 4. On the same structures the error was 0.30 eV (53%) in HSE06-D3(BJ), 0.26 eV (47%) in rev-vdW-DF2, 0.28 eV (51%) in RPBE. Of 9 differences over 0.3 eV between those cases, r²SCAN+rVV10 had the right sign in 8, and was off by 0.39 eV (72%) on average. The references are all one laboratory's, from growth that may not have reached equilibrium, and no compound was checked.", "On our structures, mostly of non-metals, VASP's single points repeated 133 of r²SCAN+rVV10's barriers to 0.008 eV on average (1% of their mean size), and 159 reaction energies to 0.012 eV (1%). A finer k-mesh moved such values by under 0.01 eV on average (under 1%), and by 0.17 eV at most.", "Segregation energies can depend more on the k-mesh than that average, where the dopant gives a carrier. A dopant can also give its carrier to the surface's own states, and its energy then needn't have levelled off by the deep reference's layer.", "Energies are electronic ones, extrapolated to no smearing, with no zero-point, thermal or entropy terms and no spin–orbit coupling. They hold for this slab and coverage, and the slab's size wasn't varied for this case."], "values": [{"quantity": "segregation energy to the top atomic layer", "definition": "The neutral slab's energy with the Sn atom there, less that with it in the ninth atomic layer, so it's negative where the shallower site is favoured. There is one Sn atom to 229 Å² of the face, so neither state is the dilute bulk's.", "eV": {"r²SCAN+rVV10": -1.07, "HSE06-D3(BJ)": -1.0, "rev-vdW-DF2": -1.16, "RPBE": -1.19}, "agreement": "The slab's 3 methods with dispersion agree on the sign, and span 0.16 eV, or 15% of r²SCAN+rVV10's value. RPBE, without dispersion, has the same sign as r²SCAN+rVV10."}, {"quantity": "segregation energy to the second atomic layer", "definition": "As for the value before, at this site.", "eV": {"r²SCAN+rVV10": -0.31, "HSE06-D3(BJ)": -0.26, "rev-vdW-DF2": -0.36, "RPBE": -0.36}, "agreement": "The slab's 3 methods with dispersion agree on the sign, and span 0.10 eV, or 32% of r²SCAN+rVV10's value. RPBE, without dispersion, has the same sign as r²SCAN+rVV10."}, {"quantity": "segregation energy to the third atomic layer (between the dimer rows)", "definition": "As for the value before, at this site.", "eV": {"r²SCAN+rVV10": -0.33, "HSE06-D3(BJ)": -0.3, "rev-vdW-DF2": -0.32, "RPBE": -0.33}, "agreement": "The slab's 3 methods with dispersion agree on the sign, and span 0.03 eV, or 9% of r²SCAN+rVV10's value. RPBE, without dispersion, has the same sign as r²SCAN+rVV10."}, {"quantity": "segregation energy to the third atomic layer (under a dimer row)", "definition": "As for the value before, at this site.", "eV": {"r²SCAN+rVV10": -0.18, "HSE06-D3(BJ)": -0.02, "rev-vdW-DF2": -0.2, "RPBE": -0.19}, "agreement": "The slab's 3 methods with dispersion agree on the sign, and span 0.18 eV, or 100% of r²SCAN+rVV10's value. RPBE, without dispersion, has the same sign as r²SCAN+rVV10."}, {"quantity": "segregation energy to the fourth atomic layer (between the dimer rows)", "definition": "As for the value before, at this site.", "eV": {"r²SCAN+rVV10": -0.25, "HSE06-D3(BJ)": -0.25, "rev-vdW-DF2": -0.24, "RPBE": -0.25}, "agreement": "The slab's 3 methods with dispersion agree on the sign, and span 0.01 eV, or 4% of r²SCAN+rVV10's value. RPBE, without dispersion, has the same sign as r²SCAN+rVV10."}, {"quantity": "segregation energy to the fourth atomic layer (under a dimer row)", "definition": "As for the value before, at this site.", "eV": {"r²SCAN+rVV10": 0.11, "HSE06-D3(BJ)": 0.15, "rev-vdW-DF2": 0.08, "RPBE": 0.07}, "agreement": "The slab's 3 methods with dispersion agree on the sign, and span 0.07 eV, or 64% of r²SCAN+rVV10's value. RPBE, without dispersion, has the same sign as r²SCAN+rVV10."}, {"quantity": "segregation energy to the sixth atomic layer", "definition": "As for the value before, at this site.", "eV": {"r²SCAN+rVV10": -0.02, "HSE06-D3(BJ)": -0.02, "rev-vdW-DF2": -0.02, "RPBE": -0.02}, "agreement": "The slab's 3 methods with dispersion agree on the sign, and span 0.00 eV."}], "notes": ["HSE06-D3(BJ)'s values are less sure, since the program warned of the state “Sn in the top atomic layer”, the state “Sn in the second atomic layer”, the state “Sn in the third atomic layer (between the dimer rows)”, the state “Sn in the third atomic layer (under a dimer row)”, the state “Sn in the fourth atomic layer (between the dimer rows)”, the state “Sn in the fourth atomic layer (under a dimer row)”, the state “Sn in the sixth atomic layer” and the state “Sn in the ninth atomic layer” (dispersion reference change)."], "states": {"about": "All of these are r²SCAN+rVV10's, unless a key names another method. An atom's number is its place in the cell, and a bonded neighbour is any atom within about 1.3 times the sum of the covalent radii, which at a saddle can be a mere contact. Bader's charges are left out where their basins were doubtful, and on a slab with covalent bonds between like atoms, where their signs can mislead. Löwdin's are on another scale, and are too positive by the electrons that their orbitals miss, as their mean shows. A slab's gap and edges are those of the whole thin slab at its k-points, surface states and underside included, so they aren't the material's own. Those points omit Γ, so they can overstate even the slab's gap, and serve only to compare states. The dipole is the whole cell's, and is positive where its positive end is on top.", "each": [{"state": "Sn in the top atomic layer", "formula": "SnSi₂₂₃H₃₂", "forms_relaxed_by_dft": 2, "bonded_neighbours_Å": {"Sn11": "Si12 2.67, Si23 2.67, Si27 2.67"}, "loewdin_charges_e": {"Sn11": 0.04, "mean of all atoms": 0.04}, "gap_eV": {"r²SCAN+rVV10": 0.66, "HSE06-D3(BJ)": 1.05}, "band_edges_from_the_vacuum_eV": {"r²SCAN+rVV10": {"highest_filled": -5.26, "lowest_empty": -4.61}, "HSE06-D3(BJ)": {"highest_filled": -5.44, "lowest_empty": -4.39}}, "dipole_e_Å": -0.23, "positions_Å": "Sn11 8.05 7.57 25.42; Si12 10.49 7.57 24.34; Si23 7.64 5.75 23.51; Si27 7.64 9.40 23.51"}, {"state": "Sn in the second atomic layer", "formula": "SnSi₂₂₃H₃₂", "forms_relaxed_by_dft": 4, "bonded_neighbours_Å": {"Sn23": "Si11 2.52, Si38 2.56, Si7 2.58, Si39 2.65"}, "loewdin_charges_e": {"Sn23": 0.2, "mean of all atoms": 0.04}, "gap_eV": {"r²SCAN+rVV10": 0.67, "HSE06-D3(BJ)": 1.07}, "band_edges_from_the_vacuum_eV": {"r²SCAN+rVV10": {"highest_filled": -5.31, "lowest_empty": -4.64}, "HSE06-D3(BJ)": {"highest_filled": -5.49, "lowest_empty": -4.42}}, "dipole_e_Å": -0.29, "positions_Å": "Si7 8.27 3.48 25.24; Si11 8.67 7.64 24.38; Sn23 7.53 5.47 23.77; Si38 5.53 5.67 22.19; Si39 9.49 5.71 22.00"}, {"state": "Sn in the third atomic layer (between the dimer rows)", "formula": "SnSi₂₂₃H₃₂", "forms_relaxed_by_dft": 2, "bonded_neighbours_Å": {"Sn38": "Si23 2.54, Si22 2.54, Si58 2.55, Si54 2.55"}, "loewdin_charges_e": {"Sn38": 0.18, "mean of all atoms": 0.04}, "gap_eV": {"r²SCAN+rVV10": 0.66, "HSE06-D3(BJ)": 1.06}, "band_edges_from_the_vacuum_eV": {"r²SCAN+rVV10": {"highest_filled": -5.3, "lowest_empty": -4.64}, "HSE06-D3(BJ)": {"highest_filled": -5.48, "lowest_empty": -4.42}}, "dipole_e_Å": -0.28, "positions_Å": "Si22 3.53 5.83 23.70; Si23 7.83 5.53 23.70; Sn38 5.68 5.68 22.35; Si54 5.65 3.67 20.77; Si58 5.71 7.68 20.77"}, {"state": "Sn in the third atomic layer (under a dimer row)", "formula": "SnSi₂₂₃H₃₂", "forms_relaxed_by_dft": 2, "bonded_neighbours_Å": {"Sn39": "Si59 2.54, Si55 2.54, Si23 2.64, Si24 2.65, Si8 3.02, Si11 3.03"}, "loewdin_charges_e": {"Sn39": 0.24, "mean of all atoms": 0.04}, "gap_eV": {"r²SCAN+rVV10": 0.65, "HSE06-D3(BJ)": 1.01}, "band_edges_from_the_vacuum_eV": {"r²SCAN+rVV10": {"highest_filled": -5.3, "lowest_empty": -4.65}, "HSE06-D3(BJ)": {"highest_filled": -5.45, "lowest_empty": -4.44}}, "dipole_e_Å": -0.34, "positions_Å": "Si8 10.41 3.87 24.31; Si11 8.51 7.49 24.31; Si23 7.48 5.52 23.82; Si24 11.45 5.84 23.82; Sn39 9.47 5.68 22.08; Si55 9.41 3.67 20.53; Si59 9.52 7.69 20.54"}, {"state": "Sn in the fourth atomic layer (between the dimer rows)", "formula": "SnSi₂₂₃H₃₂", "forms_relaxed_by_dft": 2, "bonded_neighbours_Å": {"Sn58": "Si75 2.54, Si42 2.54, Si38 2.54, Si74 2.55"}, "loewdin_charges_e": {"Sn58": 0.18, "mean of all atoms": 0.04}, "gap_eV": {"r²SCAN+rVV10": 0.64, "HSE06-D3(BJ)": 1.04}, "band_edges_from_the_vacuum_eV": {"r²SCAN+rVV10": {"highest_filled": -5.3, "lowest_empty": -4.66}, "HSE06-D3(BJ)": {"highest_filled": -5.48, "lowest_empty": -4.44}}, "dipole_e_Å": -0.28, "positions_Å": "Si38 5.68 5.53 22.41; Si42 5.68 9.61 22.41; Sn58 5.72 7.57 20.89; Si74 3.76 7.57 19.26; Si75 7.67 7.57 19.25"}, {"state": "Sn in the fourth atomic layer (under a dimer row)", "formula": "SnSi₂₂₃H₃₂", "forms_relaxed_by_dft": 2, "bonded_neighbours_Å": {"Sn59": "Si76 2.49, Si75 2.52, Si43 2.53, Si39 2.53"}, "loewdin_charges_e": {"Sn59": 0.15, "mean of all atoms": 0.04}, "gap_eV": {"r²SCAN+rVV10": 0.64, "HSE06-D3(BJ)": 1.03}, "band_edges_from_the_vacuum_eV": {"r²SCAN+rVV10": {"highest_filled": -5.32, "lowest_empty": -4.67}, "HSE06-D3(BJ)": {"highest_filled": -5.49, "lowest_empty": -4.46}}, "dipole_e_Å": -0.32, "positions_Å": "Si39 9.47 5.52 22.12; Si43 9.47 9.62 22.12; Sn59 9.54 7.57 20.65; Si75 7.42 7.57 19.29; Si76 11.61 7.57 19.26"}, {"state": "Sn in the sixth atomic layer", "formula": "SnSi₂₂₃H₃₂", "forms_relaxed_by_dft": 2, "bonded_neighbours_Å": {"Sn87": "Si102 2.51, Si71 2.52, Si75 2.52, Si103 2.52"}, "loewdin_charges_e": {"Sn87": 0.17, "mean of all atoms": 0.04}, "gap_eV": {"r²SCAN+rVV10": 0.63, "HSE06-D3(BJ)": 1.03}, "band_edges_from_the_vacuum_eV": {"r²SCAN+rVV10": {"highest_filled": -5.3, "lowest_empty": -4.67}, "HSE06-D3(BJ)": {"highest_filled": -5.48, "lowest_empty": -4.45}}, "dipole_e_Å": -0.29, "positions_Å": "Si71 7.48 3.65 19.47; Si75 7.54 7.72 19.48; Sn87 7.53 5.68 17.99; Si102 5.54 5.68 16.46; Si103 9.60 5.68 16.54"}, {"state": "Sn in the ninth atomic layer", "formula": "SnSi₂₂₃H₃₂", "forms_relaxed_by_dft": 2, "bonded_neighbours_Å": {"Sn139": "Si122 2.51, Si151 2.51, Si155 2.51, Si123 2.52"}, "loewdin_charges_e": {"Sn139": 0.17, "mean of all atoms": 0.04}, "gap_eV": {"r²SCAN+rVV10": 0.63, "HSE06-D3(BJ)": 1.02}, "band_edges_from_the_vacuum_eV": {"r²SCAN+rVV10": {"highest_filled": -5.29, "lowest_empty": -4.67}, "HSE06-D3(BJ)": {"highest_filled": -5.48, "lowest_empty": -4.45}}, "dipole_e_Å": -0.29, "positions_Å": "Si122 5.53 7.57 15.32; Si123 9.60 7.57 15.38; Sn139 7.58 7.57 13.87; Si151 7.58 5.55 12.39; Si155 7.58 9.60 12.39"}]}, "run_times": ["r²SCAN+rVV10 relaxation in our DFT code, with the learned potential PET-MAD choosing the steps, 18 runs (256 atoms): 102 to 502 s each on 16 vCPUs (AMD EPYC, Intel Xeon).", "r²SCAN+rVV10 single point in our DFT code, with a search for lower electronic states, 18 runs (256 atoms): 403 to 1,513 s each on 16 vCPUs (AMD EPYC, Intel Xeon).", "rev-vdW-DF2 single point in our DFT code, with a search for lower electronic states, 8 runs (256 atoms): 158 to 714 s each on 16 vCPUs (AMD EPYC, Intel Xeon).", "RPBE single point in our DFT code, with a search for lower electronic states, 8 runs (256 atoms): 116 to 646 s each on 16 vCPUs (AMD EPYC, Intel Xeon).", "HSE06-D3(BJ) single point in our DFT code, with a search for lower electronic states, 8 runs (256 atoms): 34 to 46 s each on one H100."]}